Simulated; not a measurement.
{"conductor": "CoSi2 (fluorite)", "boundary": "Σ5 (310)[001] symmetric tilt boundary", "disorientation_deg": 36.9, "guest": "H as an interstitial", "series": ["The resistance that guests add to the Σ5 (310)[001] symmetric tilt boundary of CoSi2 (fluorite)", "The resistance that H adds to conductors' grain boundaries"], "method": "Landauer transmission at zero bias between two semi-infinite perfect crystals, from plane-wave PAW DFT in our DFT code, in r²SCAN, PBEsol and LAK (the meta-GGA of Lebeda, Aschebrock and Kümmel), all on one structure. The junction's potential comes from a slab of 352 atoms, with about 15 Å or more of each crystal, k-points that span 38 Å or more, a Gaussian smearing of 0.1 eV and no search for lower electronic states. Each crystal's potential comes from a bulk run of its own. The plane waves fade out smoothly around 510 eV in r²SCAN, 480 eV in PBEsol and 570 eV in LAK. The conductance per area, G, is averaged over the electrons' energies at 300 K, with the atoms at rest, and is summed over 315 inequivalent k-points in r²SCAN, which the program refined. With G₁ and G₂ the perfect crystals' ballistic conductances, the specific resistance is 1/G − (1/G₁ + 1/G₂)/2, a formula that takes the arriving electrons' directions to be randomised. 1 fΩ m² is 10⁻¹⁵ Ω m². Those sizes and methods are of the cell with 1.12 guests per nm². The clean boundary has the same cutoffs, in its own repeat.", "structure_found_by": "The clean boundary is flat, ordered and at 0 K. 6,984 trials on interatomic potentials, ranked by the learned potential PET-MAD, proposed its forms, at the crystal's own composition. r²SCAN relaxed the best in a periodic bicrystal, whose boundaries are about 12 Å apart, and this is the lowest that ended soundly, or the simplest that ties with it. It was then set between two perfect crystals at r²SCAN's lattice, which were held at the offset of that bicrystal's grains, and r²SCAN relaxed the 19 Å between them again, in a slab with about 7 Å or more of each. At 1.12 guests per nm², a learned potential proposed the guest's sites, r²SCAN relaxed 6 of them, and the lowest sound one was taken. Every cell was relaxed as a bicrystal with guests at one of its two boundaries, whose grains could part and slide, and then between perfect crystals as the clean one was. The guests are an ordered array, and not a random one. The dilute guest had no moment over 0.1 μB, so no cell has spin.", "tests": "On 15 ordered grain boundaries in 11 conductors, 25 Å of each crystal in the slab changed the resistance by at most 0.5%. Relaxing a region about 10 Å thicker around each of those boundaries changed its resistance by at most 2%. As a second code, SIESTA with TBtrans repeated 200 of our smaller ordered boundaries in PBEsol, on the same structures and by the same formula. Of those, 95 had a guest, and 183 were drawn at random. It gave no result on 2 more. Our DFT code's whole resistance differed from SIESTA's by a median 1.3%, and by at most 20%. In seven null tests, in which the guest was the host's own atom in a shaken supercell, the resistance came within 1.5% of the clean boundary's, and our margin for a real change is twice that. Without the refined run, what the guests add in the main method moved by a median 0.2% of the clean boundary's resistance, and by at most 3%, in 51 cells of 19 cases. A null test at copper's coherent twin was then 3.6% off, so without that run the margin is 7% at a boundary that reflects under a tenth.", "lab_check": "We found no usable measurement of what a known amount of an impurity adds to a boundary's resistance. On elemental metals' clean boundaries this method missed its lab check, as in earlier studies, since real polycrystals resisted up to several times as much.", "doubts": ["Some of these results are doubtful; see the notes after them."], "the_dilute_site": {"about": "In r²SCAN, PBEsol and RPBE, on r²SCAN's structures, scaled to each method's lattice, at a fixed length and at 0 K. A negative energy favours the boundary over the guest's lowest such site in the bulk. In 20 tests, twice the area moved such an energy by about 0.04 eV on average (3 to 6% of the mean size), and by 0.2 eV at most. The lab check above isn't of these energies.", "sort": "an added atom", "distance_from_the_boundary's_plane_A": 1.36, "segregation_energy_eV": {"r²SCAN": -0.84, "PBEsol": -0.76, "RPBE": -0.7}}, "by_coverage": [{"guests_per_nm2": 1.12, "guests'_spacing_along_their_rows_and_between_those_A": [8.4, 10.6], "doubts": ["Some of these results are doubtful; see the notes after them."], "results": {"r²SCAN": {"specific_resistance_fOhm_m2": 2.51, "conductance_per_fOhm_m2": 0.2651, "perfect_crystal's_ballistic_conductance_per_fOhm_m2": 0.796, "percent_of_channels_reflected": 66.7, "program's_estimate_of_the_k_sum's_error_in_the_conductance_percent": 0.8}, "PBEsol": {"specific_resistance_fOhm_m2": 2.38, "conductance_per_fOhm_m2": 0.2761, "perfect_crystal's_ballistic_conductance_per_fOhm_m2": 0.809, "percent_of_channels_reflected": 65.8, "program's_estimate_of_the_k_sum's_error_in_the_conductance_percent": 0.8}, "LAK": {"specific_resistance_fOhm_m2": 2.64, "conductance_per_fOhm_m2": 0.2558, "perfect_crystal's_ballistic_conductance_per_fOhm_m2": 0.787, "percent_of_channels_reflected": 67.5, "program's_estimate_of_the_k_sum's_error_in_the_conductance_percent": 0.8}}, "clean_boundary's_specific_resistance_fOhm_m2": {"r²SCAN": 2.35, "PBEsol": 2.23, "LAK": 2.47}, "added_resistance_fOhm_m2": {"r²SCAN": 0.16, "PBEsol": 0.16, "LAK": 0.17}, "added_as_percent_of_the_clean": {"r²SCAN": 7, "PBEsol": 7, "LAK": 7}, "agreement": "All 3 methods with a value have it raise the resistance, by 7%.", "in_r²SCAN": {"guest's_neighbours_within_1.25_times_its_shortest_bonds_A": {"Co": [1.61, 1.77, 1.89], "Si": [1.93]}, "widening_over_the_clean_boundary_A": 0.02, "grains'_slide_from_the_start_A": 0.01, "largest_change_in_a_distance_under_3.5_A_from_the_start_A": 0.02, "guest's_Bader_charge_e": -0.23}, "notes_on_the_results": {"doubts": ["In r²SCAN and PBEsol and LAK this cell or the clean one lacks the second, refined self-consistent run, so their difference is less sure."]}}], "the_boundary": {"about": "In r²SCAN, for the clean boundary in the periodic bicrystal. A bond joins unlike atoms within 2.88 Å. An atom is disturbed if its neighbours lie, as a root mean square, over a tenth of the shortest bond from their places in either grain.", "lattice_constants_A": [5.316, 5.316, 5.316], "energy_J_m2": 1.29, "excess_volume_A3_per_A2": 0.22, "repeat's_area_A2": 89.4, "the_boundary's_plane_is": "no mirror or glide plane", "disturbed_atoms_per_nm2": 56.0, "net_bonds_missing_per_nm2": 7.8, "shortest_distances_A": {"bicrystal": {"Co–Co": 2.49, "Co–Si": 2.18, "Si–Si": 2.38}, "bulk": {"Co–Co": 3.76, "Co–Si": 2.3, "Si–Si": 2.66}}}, "structure_at_1.12_guests_per_nm2": {"guest's_place_among_the_atoms_between_counted_from_0": 75, "repeat_in_the_plane_A": [[10.6311, 0.0, 0.0], [0.0, 8.4046, 0.0]], "lower_crystal": {"fills_the_heights_below_A": 3.242, "vectors_A": [[-5.3155, 0.0, 0.0], [0.0, -8.4046, 0.0], [2.6578, -2.5214, 0.8405]], "atoms_A": [["Co", -0.01, 6.865, 1.141], ["Si", 1.319, 6.025, 2.822], ["Si", 3.977, 4.344, 6.183]]}, "atoms_between_A": [["Si", 6.636, 3.501, 3.669], ["Si", 1.328, 3.497, 3.669], ["Si", 3.977, 3.502, 3.668], ["Si", 9.285, 3.499, 3.67], ["Co", 7.96, 7.711, 3.655], ["Co", 2.651, 7.708, 3.661], ["Si", 9.283, 0.989, 4.497], ["Si", 3.986, 0.977, 4.506], ["Si", 6.626, 0.978, 4.511], ["Si", 1.325, 0.986, 4.499], ["Co", -0.01, 5.18, 4.496], ["Co", 5.307, 5.183, 4.503], ["Si", 1.318, 6.865, 5.336], ["Si", 6.629, 6.87, 5.341], ["Si", 9.293, 6.868, 5.328], ["Si", 3.984, 6.866, 5.343], ["Co", 2.663, 2.656, 5.357], ["Co", 7.948, 2.658, 5.361], ["Si", 3.989, 4.341, 6.189], ["Si", 9.281, 4.351, 6.167], ["Si", 1.339, 4.354, 6.155], ["Si", 6.63, 4.348, 6.19], ["Co", 5.305, 0.146, 6.213], ["Co", -0.017, 0.148, 6.172], ["Si", 9.282, 1.823, 7.036], ["Si", 1.324, 1.818, 7.027], ["Co", 2.656, 6.03, 7.024], ["Co", 7.966, 6.044, 7.016], ["Si", 3.967, 1.818, 7.06], ["Si", 6.64, 1.826, 7.075], ["Co", 0.011, 3.528, 7.822], ["Si", 1.314, 7.71, 7.826], ["Si", 9.283, 7.733, 7.849], ["Si", 3.991, 7.691, 7.885], ["Si", 6.616, 7.687, 7.888], ["Co", 5.312, 3.52, 7.91], ["Si", 9.344, 5.246, 8.656], ["Si", 1.299, 5.233, 8.682], ["Si", 6.7, 5.165, 8.697], ["Si", 3.935, 5.165, 8.708], ["Co", 2.604, 0.939, 8.757], ["Co", 7.963, 0.955, 8.773], ["Si", 9.306, 2.658, 9.457], ["Si", 3.899, 2.703, 9.491], ["Si", 1.302, 2.681, 9.513], ["Co", 0.0, 7.019, 9.571], ["Co", 5.312, 6.778, 9.633], ["Si", 6.671, 2.741, 9.624], ["Si", 3.975, 0.093, 10.347], ["Si", 6.597, 0.082, 10.363], ["Co", 8.166, 4.367, 10.368], ["Co", 2.549, 4.358, 10.448], ["Si", 9.282, 0.28, 10.577], ["Si", 1.278, 0.297, 10.575], ["Si", 1.394, 6.233, 11.123], ["Si", 9.213, 6.235, 11.125], ["Co", 5.187, 1.841, 11.133], ["Si", 3.901, 6.065, 11.185], ["Si", 6.69, 5.874, 11.186], ["Co", 10.563, 2.112, 11.307], ["Co", 0.024, 4.675, 11.945], ["Si", 4.216, 3.757, 12.162], ["Co", 6.583, 3.619, 12.227], ["Si", 1.755, 3.107, 12.349], ["Si", 6.973, 1.299, 12.388], ["Si", 8.843, 3.264, 12.392], ["Si", 3.41, 1.261, 12.403], ["Co", 7.918, 7.617, 12.463], ["Co", 2.625, 7.57, 12.507], ["Si", 10.566, 1.441, 13.386], ["Si", 1.337, 5.681, 13.562], ["Si", 6.726, 5.792, 13.565], ["Si", 9.341, 5.704, 13.568], ["Si", 3.922, 5.89, 13.588], ["Co", 5.197, 1.961, 13.645], ["H", 6.309, 3.335, 13.783], ["Co", 2.82, 3.98, 14.247], ["Co", 7.944, 4.066, 14.388], ["Si", 9.224, 8.132, 14.386], ["Si", 6.608, 8.371, 14.393], ["Si", 1.388, 8.159, 14.4], ["Si", 4.001, 8.374, 14.408], ["Co", 5.324, 6.632, 15.136], ["Si", 1.374, 2.397, 15.203], ["Co", 0.024, 6.525, 15.223], ["Si", 9.26, 2.404, 15.237], ["Si", 6.66, 2.39, 15.423], ["Si", 3.955, 2.392, 15.447], ["Si", 1.395, 4.856, 16.034], ["Co", 7.987, 0.667, 16.074], ["Si", 4.021, 4.914, 16.081], ["Si", 9.282, 4.876, 16.081], ["Co", 2.631, 0.674, 16.099], ["Si", 6.635, 4.931, 16.115], ["Co", 0.024, 3.2, 16.866], ["Si", 9.33, 7.4, 16.926], ["Si", 4.0, 7.415, 16.922], ["Si", 6.639, 7.404, 16.929], ["Si", 1.312, 7.394, 16.938], ["Co", 5.322, 3.243, 17.022], ["Co", 2.669, 5.723, 17.734], ["Si", 9.314, 1.53, 17.765], ["Si", 1.326, 1.527, 17.783], ["Co", 7.982, 5.736, 17.766], ["Si", 6.661, 1.518, 17.805], ["Si", 3.979, 1.519, 17.814], ["Si", 9.325, 4.04, 18.589], ["Si", 1.328, 4.046, 18.592], ["Co", 0.002, 8.256, 18.616], ["Co", 5.319, 8.244, 18.61], ["Si", 6.675, 4.069, 18.656], ["Si", 3.972, 4.064, 18.656], ["Si", 3.984, 6.566, 19.451], ["Si", 9.312, 6.565, 19.453], ["Si", 6.654, 6.57, 19.462], ["Si", 1.338, 6.56, 19.439], ["Co", 2.648, 2.371, 19.47], ["Co", 7.994, 2.366, 19.461], ["Si", 1.334, 0.679, 20.306], ["Si", 6.654, 0.679, 20.304], ["Si", 3.988, 0.679, 20.306], ["Si", 9.308, 0.68, 20.306], ["Co", 0.008, 4.88, 20.285], ["Co", 5.32, 4.896, 20.311], ["Si", 9.313, 3.205, 21.145], ["Si", 3.991, 3.206, 21.148], ["Si", 1.328, 3.205, 21.15], ["Si", 6.654, 3.205, 21.145], ["Co", 7.984, 7.403, 21.141], ["Co", 2.659, 7.401, 21.136], ["Si", 6.653, 5.728, 21.985], ["Si", 1.33, 5.723, 21.974], ["Si", 9.313, 5.721, 21.975], ["Si", 3.989, 5.727, 21.984], ["Co", 5.321, 1.523, 21.981], ["Co", 0.005, 1.521, 21.988]], "upper_crystal": {"fills_the_heights_above_A": 22.403, "vectors_A": [[5.3155, 0.0, 0.0], [0.0, 8.4046, 0.0], [-2.6578, 2.5214, 0.8405]], "atoms_A": [["Co", 5.321, 8.246, 18.621], ["Si", 3.992, 9.087, 20.302], ["Si", 1.334, 10.768, 23.664]]}}, "notes_on_the_results": {"doubts": ["Few or none of the search's random starts led straight to this form, so a lower one may well exist."]}, "run_times": ["r²SCAN relaxation between two leads, in our DFT code (231 atoms): 19 s on one H200.", "r²SCAN relaxation of a bicrystal and its third vector, in our DFT code, 2 runs (174 to 175 atoms): 60 to 222 s each on 32 vCPUs (AMD EPYC, Intel Xeon).", "r²SCAN relaxation between two leads, in our DFT code (232 atoms): 987 s on 32 vCPUs (Intel Xeon).", "r²SCAN transmission in our DFT code, 2 runs (351 to 352 atoms): 399 to 470 s each on one H100.", "PBEsol transmission in our DFT code, 2 runs (351 to 352 atoms): 380 to 382 s each on one H100.", "LAK transmission in our DFT code, 2 runs (351 to 352 atoms): 471 to 535 s each on one H100."]}